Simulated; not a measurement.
{"formula": "La2Pd6SbP", "space_group": "Pmmn", "property": "Bader charges", "method": {"name": "r²SCAN, with Bader's analysis of the density", "program": "our DFT code", "known_error": "In our tests on over 100 crystals, our DFT code's and VASP's mean charges of an element differed by 0.01 e in the median, and by about 0.3 e at most, in perchlorates, where our DFT code's match a calculation with all the electrons."}, "notes": ["Sites are numbered by element in the order of the structure's list, and are given only where an element's atoms differ by 0.05 e or more.", "A Bader charge is not an oxidation state: in a salt it's usually smaller, and in an alloy it also counts how the atoms share the space.", "Our own script averages the atoms' charges, and gives any maximum of the density on a bond between two like atoms of a non-metal or metalloid to those atoms.", "Electrons between the atoms, as in an electride, count as an atom's unless the density has a maximum there.", "The values leave out spin–orbit coupling."], "structure": {"origin_choice": 2, "cell": {"a": 5.553, "b": 8.896, "c": 8.375}, "sites": [["La", "4e", 0.25, 0.5011, 0.2375], ["Pd", "4e", 0.25, 0.5029, 0.6121], ["Pd", "4f", 0.0017, 0.25, 0.5006], ["Pd", "4f", 0.5073, 0.25, 0.0436], ["Sb", "2a", 0.25, 0.25, 0.7842], ["P", "2b", 0.25, 0.75, 0.7287]], "relaxed_in": "r²SCAN", "starting_structure": "a calculated one from the Alexandria database"}, "values": {"mean_charges_e": {"La": 1.68, "Pd": -0.5, "Sb": -0.12, "P": -0.23}, "charges_of_unlike_sites_e": {"Pd1": -0.49, "Pd2": -0.38, "Pd3": -0.64}, "mean_basin_volumes_Å3": {"La": 22.4, "Pd": 20.3, "Sb": 24.7, "P": 15.4}}, "ground_state": {"method": "r²SCAN", "program": "our DFT code", "energy_above_hull_meV_per_atom": 68, "magnetic_order": "none"}, "run_times": {"this_property": ["Our DFT code, r²SCAN single point with Bader charges (20 atoms, 224 k-points): 41 s on 16 vCPUs (Intel Xeon)."]}}